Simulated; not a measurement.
{"formula": "YCuO2", "space_group": "P6_3/mmc", "property": "vacancy", "of": {"defect": "Cu vacancy", "charge": 0}, "method": {"name": "r²SCAN supercell, relaxed in a fixed cell", "program": "dft", "known_error": "In 25 pure metals the vacancy's energy was 0.3 eV from the measured one on average and up to 1.1 eV off, and five vacancies other than O's in compounds with a gap were 0.2 to 1.1 eV too low; no alloy or metallic compound was checked, and of magnetic compounds only two oxides, whose O vacancies were 0.3 and 0.9 eV too high."}, "notes": ["It is in a supercell of 72 atoms that repeats every 10.6 Å.", "This functional tends to spread holes that may really be localised, with a distortion and a deep level, and no starting structure was made to localise one.", "Only the neutral defect was calculated, though in a crystal with a gap a charged one may cost less.", "The remaining notes are on the crystal's structure and ground state.", "r²SCAN binds monovalent Cu in oxides too weakly against divalent Cu and the metal, by about 0.1 eV for each Cu atom in our test against measurement. So it makes Cu₂O unstable against CuO and Cu, though the real one is stable.", "r²SCAN puts Cu's and Ag's filled d levels too high, so such a compound's gap is typically 0.8 to 1.5 eV too narrow, and can close."], "caution": "Some of these results are doubtful; see the notes after them.", "values": {"formation_energy_with_its_atom_put_in_its_element_eV": 1.65, "the_same_with_no_atom_moved_eV": 2.25, "element_as": "fcc Cu (space group Fm-3m)", "change_of_net_moment_muB": null}, "structure": {"cell": {"a": 3.533, "c": 11.329}, "sites": [["Y", "2a", 0, 0, 0], ["Cu", "2c", "1/3", "2/3", 0.25], ["O", "4f", "1/3", "2/3", 0.0904]], "relaxed_in": "r²SCAN", "starting_structure": "a calculated one from the Materials Project"}, "ground_state": {"method": "r²SCAN", "program": "dft", "energy_above_hull_meV_per_atom": 20, "magnetic_order": "none"}, "notes_on_the_results": {"notes": ["Relaxing moves the nearest atoms: 2 O by 0.10 Å outwards on average.", "It has a moment of 0.24 μB. This cell's electrons don't divide between the spins in whole numbers, as a lone defect's would, so its moment is unsure. The crystal's gap in r²SCAN is 2.96 eV, and the vacancy leaves 1.0 holes in the valence band or near it.", "A learned potential (PET-OMat) gave DFT its first guess, and found no other low minimum by pushing the atoms around this vacancy.", "The crystal lies above a mixture that has elemental Cu, so Cu's chemical potential in it may be above the element's, which would raise the energy by as much."]}, "run_times": {"this_property": ["The learned potential PET-OMat, relaxations of a supercell with a vacancy (71 atoms, 1 defect position): 56 s on 16 vCPUs (AMD EPYC).", "r²SCAN relaxation in a fixed cell, 3 runs (2×2×2 k-mesh): from 22 s (71 atoms, 5 steps) to 49 s (71 atoms, spin-polarised, 3 steps) on 16 vCPUs (AMD EPYC), summing to 93 s.", "r²SCAN single point, 4 runs (71 atoms, spin-polarised): from 36 s (2×2×2 k-mesh) to 91 s (3×3×3 k-mesh) on 16 vCPUs (AMD EPYC), summing to 3.7 min.", "r²SCAN single point, 2 runs (8 atoms): 6 s (72 k-points) and 8 s (243 k-points) on 4 vCPUs (AMD EPYC).", "Together these used 99 vCPU-minutes.", "Its runs, timed or not, include those on the perfect crystal, but not any shared ones behind its element's energy."]}}